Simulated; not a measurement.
{"formula": "MoAl5", "space_group": "P6_322", "property": "Seebeck coefficient against doping and temperature", "of": {"carriers": "holes"}, "method": {"name": "Boltzmann equation at a constant relaxation time, on r²SCAN's bands with spin–orbit coupling", "program": "The DFT code and BoltzTraP2 26.3.1", "known_error": "In our tests on six undoped semimetals at 300 K, it had the wrong sign in four, and missed the measured coefficients by 9 to 177 μV/K. In later tests with the DFT code on ScAs and WSi₂, whose bands overlap by over 1 eV, it had the right signs, and missed their small coefficients by up to 7 μV/K. Our only test on a doped crystal whose bands overlap by over 0.1 eV in r²SCAN was Cu₃SbSe₄, which is really a semiconductor, and there it missed measured coefficients by up to 340 μV/K. Our checks add no k-points between the lines that a note describes, so a value can occasionally be off by several times what they show, above all where many bands cross near an edge, as in a supercell."}, "notes": ["Each mass is that of one parabolic band with as many holes and the same conductivity or Seebeck coefficient. Those are of the holes alone, and count the undoped crystal's own among them.", "The values without an axis are for grains of all orientations side by side.", "While one sign of carrier conducts, the coefficient depends on how the relaxation time changes with energy, and not on its length. The second set of values has scattering in proportion to the density of states, which in doped crystals missed measurements by more, nearly always falling short, and sometimes had the wrong sign. Among undoped semimetals it had the measured sign in CoSi, NbP, NbAs, TaAs and ScAs, but on r²SCAN's bands not in Fe₂VAl.", "Doping only moves the Fermi level in the static crystal's bands, which is crude at 10²¹ per cm³. Phonon drag and polarons are left out, and whether the crystal can be so doped or so heated isn't calculated."], "caution": "Some of these results are doubtful; see the notes after them.", "values": {"net_doping_per_cm3": [1e+18, 1e+19, 1e+20, 1e+21], "seebeck_coefficient_microvolt_per_K": {"300 K": [0, 0, 0, -1], "600 K": [-1, -1, -1, -2], "900 K": [-2, -2, -2, -4]}, "seebeck_coefficient_with_scattering_by_density_of_states_microvolt_per_K": {"300 K": [8, 8, 9, 3], "600 K": [13, 13, 12, 6], "900 K": [14, 14, 13, 5]}, "seebeck_coefficient_by_axis_microvolt_per_K": {"a": {"300 K": [2, 2, 2, 1], "600 K": [3, 3, 3, 1], "900 K": [4, 4, 4, 0]}, "c": {"300 K": [-5, -5, -5, -5], "600 K": [-11, -11, -11, -11], "900 K": [-15, -15, -15, -17]}}, "conductivity_over_relaxation_time_1e18_per_ohm_m_s": {"300 K": [290, 290, 290, 290], "600 K": [290, 290, 290, 290], "900 K": [290, 290, 290, 290]}, "conductivity_over_relaxation_time_by_axis_1e18_per_ohm_m_s": {"a": {"300 K": [310, 310, 310, 320], "600 K": [310, 310, 310, 320], "900 K": [310, 310, 310, 310]}, "c": {"300 K": [250, 250, 250, 240], "600 K": [250, 250, 250, 240], "900 K": [250, 250, 250, 240]}}, "undoped_seebeck_coefficient_microvolt_per_K": {"300 K": 0, "600 K": -1, "900 K": -2}, "undoped_seebeck_coefficient_with_scattering_by_density_of_states_microvolt_per_K": {"300 K": 8, "600 K": 13, "900 K": 14}, "undoped_seebeck_coefficient_by_axis_microvolt_per_K": {"a": {"300 K": 2, "600 K": 3, "900 K": 4}, "c": {"300 K": -5, "600 K": -11, "900 K": -15}}, "undoped_conductivity_over_relaxation_time_1e18_per_ohm_m_s": {"300 K": 290, "600 K": 290, "900 K": 290}, "undoped_conductivity_over_relaxation_time_by_axis_1e18_per_ohm_m_s": {"a": {"300 K": 310, "600 K": 310, "900 K": 310}, "c": {"300 K": 250, "600 K": 250, "900 K": 250}}, "undoped_carriers_of_each_sign_per_cm3": {"300 K": 2.8e+21, "600 K": 2.8e+21, "900 K": 2.8e+21}, "fermi_level_below_the_valence_band_top_eV": {"300 K": [0.54, 0.54, 0.55, 0.64], "600 K": [0.54, 0.54, 0.55, 0.64], "900 K": [0.55, 0.55, 0.55, 0.64]}, "conductivity_mass_in_electron_masses": {"300 K": [0.49, 0.49, 0.49, 0.54], "600 K": [0.5, 0.5, 0.5, 0.54], "900 K": [0.51, 0.51, 0.52, 0.56]}, "seebeck_mass_in_electron_masses": {"300 K": [0.62, 0.62, 0.61, 0.45], "600 K": [0.62, 0.62, 0.61, 0.44], "900 K": [0.61, 0.61, 0.59, 0.42]}, "overlap_of_these_bands_eV": 1.63}, "structure": {"cell": {"a": 4.872, "c": 8.835}, "sites": [["Mo", "2c", "1/3", "2/3", 0.25], ["Al", "2b", 0, 0, 0.25], ["Al", "2d", "1/3", "2/3", 0.75], ["Al", "6g", 0.6626, 0, 0]], "relaxed_in": "r²SCAN", "starting_structure": "a measured one from the Crystallography Open Database"}, "ground_state": {"method": "r²SCAN", "program": "dft", "energy_above_hull_meV_per_atom": 0, "magnetic_order": "none"}, "notes_on_the_results": {"notes": ["The undoped crystal's own electrons and holes change the coefficient by 10 μV/K or more up to 10²¹ per cm³ at 300 K, up to 10²¹ at 600 K and up to 10²¹ at 900 K, and the second set's often at heavier doping and lower temperature too. Those values, of which some even have their sign reversed, hang on the overlap, and on giving electrons and holes the same relaxation time. HSE06 gives these bands no gap.", "The bands have an overlap of 1.63 eV, against an overlap of 1.63 eV without spin–orbit coupling. A narrow gap or an overlap can change much with the method, and these results with it.", "Within 0.3 eV of their top, the valence bands have maxima at L (3 valleys). Valleys with a barrier of under 15 meV between them count as one. Where two bands cross, the interpolation can make the crossing look like a valley.", "The sums count the calculated bands' states within 1.2 eV of the band edges, with BoltzTraP2's limit on the Fermi function's argument (fd._FD_XMAX) set to 60. For the second set, our script finds the mean squared velocity at each energy in bins of 0.005 meV, on up to eight randomly shifted k-meshes.", "BoltzTraP2 interpolated the bands from 3,667 k-points that symmetry leaves distinct, and misses further points in and around the overlap by about 1 meV. The crystal's lattice planes lie up to 8.8 Å apart, so each k-point near a band edge was put on a line of 20 across the zone, at right angles to those planes. As a check, the sums were repeated with lines of half as many, and with a Fourier series that is smoother from one line to the next, and on a coarser mesh of the interpolated bands, each time with other random shifts. That changes the given tables of Seebeck coefficients and conductivities by 1% or less, with a coefficient's size taken as at least 86 μV/K and at most 500.", "If the real crystal has a gap, even HSE06 may leave it too narrow or closed, since the structure was relaxed without one, which can move the bonds that set it.", "The undoped values hang on the overlap, and the coefficient above all on the assumption that electrons and holes have the same relaxation time. At 600 and 900 K the two sets disagree even in its sign, so the bands alone don't settle it.", "No doping that was calculated gives the coefficient the carriers' own sign, so they have no power factor."]}, "run_times": {"this_property": ["r²SCAN+SOC single point with band energies, 16 runs (12 atoms, 405 k-points): from 13 s (bands at 30 k-points) to 4.6 min (bands at 250 k-points) on 16 vCPUs, summing to 23 min.", "BoltzTraP2, band interpolation and Boltzmann transport, 3 runs (12 atoms, 32 bands): from 4.2 min (3,147 irreducible k-points) to 5.8 min (3,667 irreducible k-points) on 16 vCPUs, summing to 15 min.", "BoltzTraP2, band interpolation and Boltzmann transport (12 atoms, 32 bands, 3,667 irreducible k-points): 3.4 min on 4 vCPUs (AMD EPYC).", "BoltzTraP2, band interpolation and search for valleys (12 atoms, 32 bands, 677 irreducible k-points): 28 s on 4 vCPUs (Intel Xeon).", "Together these used 10 vCPU-hours."]}}